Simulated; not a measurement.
{"formula": "SrCuAu11", "space_group": "C2/m", "property": "Bader charges", "method": {"name": "r²SCAN, with Bader's analysis of the density", "program": "our DFT code", "known_error": "In our tests on over 100 crystals, our DFT code's and VASP's mean charges of an element differed by 0.01 e in the median, and by about 0.3 e at most, in perchlorates, where our DFT code's match a calculation with all the electrons."}, "notes": ["Sites are numbered by element in the order of the structure's list, and are given only where an element's atoms differ by 0.05 e or more.", "A Bader charge is not an oxidation state: in a salt it's usually smaller, and in an alloy it also counts how the atoms share the space.", "Our own script averages the atoms' charges, and gives any maximum of the density on a bond between two like atoms of a non-metal or metalloid to those atoms.", "Electrons between the atoms, as in an electride, count as an atom's unless the density has a maximum there.", "The values leave out spin–orbit coupling."], "structure": {"cell": {"a": 5.583, "b": 13.335, "c": 7.089, "beta": 111.87}, "sites": [["Sr", "2a", 0, 0, 0], ["Cu", "2d", 0, 0.5, 0.5], ["Au", "2c", 0, 0, 0.5], ["Au", "4e", 0.25, 0.25, 0], ["Au", "8j", 0.099, 0.3936, 0.2217], ["Au", "8j", 0.1887, 0.1698, 0.3553]], "relaxed_in": "r²SCAN", "starting_structure": "a calculated one from the Alexandria database"}, "values": {"mean_charges_e": {"Sr": 1.51, "Cu": 0.38, "Au": -0.17}, "charges_of_unlike_sites_e": {"Au1": -0.18, "Au2": -0.12, "Au3": -0.21, "Au4": -0.15}, "mean_basin_volumes_Å3": {"Sr": 17.8, "Cu": 11.6, "Au": 19.6}}, "ground_state": {"method": "r²SCAN", "program": "our DFT code", "energy_above_hull_meV_per_atom": 10, "magnetic_order": "none"}, "run_times": {"this_property": ["Our DFT code, r²SCAN single point with Bader charges (13 atoms, 420 k-points): 27 s on 16 vCPUs (AMD EPYC)."]}}